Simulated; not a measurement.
{"formula": "Cr2Co3Zn", "space_group": "P4/mmm", "property": "electric field gradients and quadrupole couplings", "method": {"name": "r²SCAN", "program": "dft", "known_error": "In our tests on 74 crystals, none a known magnet or with a U, 83 quadrupole couplings lay typically 10% from the measured ones, but small ones can be far off, and in four salts with nearly degenerate d orbitals Fe's Mössbauer splittings were mostly 1.6 to 3 times too large."}, "notes": ["The gradients are for atoms at rest. Vzz is the tensor's principal value of largest size. A coupling is the size of eQVzz/h, for the isotope's tabulated quadrupole moment Q (Stone, IAEA, INDC(NDS)-0833, 2021). A site's number counts its element's sites in the structure's order.", "The gradients are those of the magnetic state, whose order, uneven filling of the orbitals or slight distortion can give a site a gradient or an asymmetry that the structure's symmetry forbids. Where it makes a site's atoms differ, the largest is given. An NQR line leaves out the hyperfine field of that order, which would split it.", "The remaining notes are on the crystal's structure and ground state.", "r²SCAN puts the magnetic metals Cr, Fe and Co too low in energy beside many of their compounds, so one that has been made can seem unstable, most of all where that element is among its competing phases.", "r²SCAN can give a metal moments that are too large, or that the real one lacks, and can choose the wrong order."], "caution": "Some of these results are doubtful; see the notes after them.", "structure": {"cell": {"a": 2.822, "c": 8.589}, "sites": [["Cr", "2g", 0, 0, 0.1663], ["Co", "1c", 0.5, 0.5, 0], ["Co", "2h", 0.5, 0.5, 0.3196], ["Zn", "1b", 0, 0, 0.5]], "relaxed_in": "r²SCAN", "starting_structure": "a calculated one from the Alexandria database"}, "values": {"sites": {"Cr": {"Vzz_1e21_V_per_m2": 0.48, "asymmetry": 0.0, "isotope": "53Cr", "quadrupole_coupling_size_MHz": 1.74, "highest_NQR_line_MHz": 0.868}, "Co1": {"Vzz_1e21_V_per_m2": 0.29, "asymmetry": 0.0, "Vzz_axis": "along c (towards a neighbouring Co)", "isotope": "59Co", "quadrupole_coupling_size_MHz": 2.96, "highest_NQR_line_MHz": 0.634}, "Co2": {"Vzz_1e21_V_per_m2": -0.47, "asymmetry": 0.0, "Vzz_axis": "along c", "isotope": "59Co", "quadrupole_coupling_size_MHz": 4.8, "highest_NQR_line_MHz": 1.03}, "Zn": {"Vzz_1e21_V_per_m2": -2.44, "asymmetry": 0.0, "isotope": "67Zn", "quadrupole_coupling_size_MHz": 7.21, "highest_NQR_line_MHz": 2.16}}}, "ground_state": {"method": "r²SCAN", "program": "dft", "energy_above_hull_meV_per_atom": 165, "magnetic_order": "ferromagnetic"}, "notes_on_the_results": {"notes": ["By Löwdin's projections, Co1's d orbitals hold 7.74 electrons, and dxy + dx²−y² − (dxz + dyz)/2 − dz² is +0.02, with z along the axis of Vzz; Co2's d orbitals hold 7.90 electrons, and dxy + dx²−y² − (dxz + dyz)/2 − dz² is −0.03, with z along the axis of Vzz. These counts move charge from anions to cations, so they compare only between sites with like neighbours, and to about 0.03 electron. A positive imbalance makes Vzz more positive, but uneven p orbitals, which aren't counted, often outweigh it.", "At Cr and Zn, a coarser mesh of k-points may change the gradient by up to a quarter, or by 0.04 × 10²¹ V/m² where it is small."]}, "run_times": {"this_property": ["r²SCAN single point with electric field gradients, 2 runs (6 atoms, spin-polarised): 44 s (5,760 k-points) and 45 s (2,560 k-points) on 16 vCPUs.", "r²SCAN single point (6 atoms, 1,600 k-points, spin-polarised): 2.5 min on 4 vCPUs (Intel Xeon).", "Together these used 34 vCPU-minutes."]}}